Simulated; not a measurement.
{"title": "Selective deposition: Ru(tmm)(CO)₃ [tricarbonyl(trimethylenemethane)ruthenium] on a layer of the inhibitor Hacac [acetylacetone (enol)] on amorphous HfO₂ with 6.7 OH per nm²", "layer": {"each_molecule_binds_by": "Hacac + OH* → C₅H₇O₂* + H₂O", "molecules_in_the_full_cell": 4, "molecules_per_nm2": 3.3, "note": "The layer is taken as given here, whether or not it would form and last at a process's temperature."}, "notation": "A star marks what is bound to the surface, and an inhibitor's group is written as its formula in square brackets.", "series": [{"series": "Selective deposition: Ru(tmm)(CO)₃ [tricarbonyl(trimethylenemethane)ruthenium] on a layer of Hacac [acetylacetone (enol)] on each surface", "what_changes": "the surface"}, {"series": "Selective deposition: each precursor on a layer of Hacac [acetylacetone (enol)] on amorphous HfO₂ with 6.7 OH per nm²", "what_changes": "the precursor"}, {"series": "Selective deposition: Ru(tmm)(CO)₃ [tricarbonyl(trimethylenemethane)ruthenium] on a layer of each inhibitor on amorphous HfO₂ with 6.7 OH per nm²", "what_changes": "the inhibitor"}], "method": {"slab": "The slab was cut from a glass that the learned potential PET-MAD-S 1.6 quenched from the melt, and that r²SCAN+rVV10 relaxed to zero stress. Its lower part is held, and carries three split water molecules. That potential placed the water, and annealed the slab, and r²SCAN+rVV10 then chose among several forms. Learned potentials proposed the layer's packing. For this record DFT relaxed all but the 49 held atoms of the slab's 153 (Hf₂₈C₂₀H₃₈O₆₇), in a periodic cell of 11.05 by 10.82 Å at 92° (1.19 nm²) that is 32.5 Å high. Those atoms and that height are the full layer's.", "dft": "Plane-wave PAW DFT, with a cutoff of 540 eV (around which the plane waves fade out), the Γ point alone, Gaussian smearing of 0.01 eV and a dipole correction. Each gas is one molecule in a box, at the same cutoff. Structures were converged on r²SCAN+rVV10's own forces, to 0.05 eV/Å, or at worst 0.1, unless a doubt says otherwise, by our optimiser, in which a learned potential only chooses the next point. Each energy is then a single point with a search for lower electronic states, magnetic ones included. The values in HSE06-D3(BJ), optB88-vdW, rev-vdW-DF2 and ωB97M-V are such single points on r²SCAN+rVV10's structures, and not those methods' own minima or saddles.", "search": "The structures were proposed by the potential PET-MAD (PET-MAD-S 1.6, learned from r²SCAN without spin), with D3(BJ) added. For binding, the whole precursor was dropped on the layer from up to 32 starts, and the lowest were briefly annealed with the layer. A reaction's own start counts as bound too, unless the potential's way in to it has a hump that would hinder it. A lower start behind such a hump is noted, or listed as a reaction if it binds by over 1.8 eV. Each search's energies count from the lowest, in DFT, of a few forms of the layer alone, among them any lower one that it had itself made. These reactions were searched, unless a note says otherwise: the sort that is fastest on the clean face and up to two others, at the roomiest places that the layer leaves, and the likeliest of a few sorts of attack on the inhibitor. For each, the precursor was lowered into the layer from up to 32 starts, held with its bonds half made, and annealed. The lowest structures were climbed to saddles, or scanned along those bonds. Where the top was low, the precursor was also drawn back out by stages, to look for a higher point on its way in. DFT then converged the best path's top and its products, but didn't follow the path between them. A saddle has a negative curvature in DFT along the reacting bonds, and may have soft unstable motions besides. Where none was reached, the top is a structure that springs held, without the springs' energy, which can lie above or below the true saddle. Where the way in has a top too, the values are for the one whose free energy at 500 K is estimated to be higher, and each rate takes whichever is higher by its own method and temperature. One search or more was repeated with springs that keep the face's reacting atoms or the attacked inhibitor in place, as its first path had strayed. That can also bar a real path, such as one that pulls an atom out of the face. A second learned potential also annealed some of the best structures, and its structure is used where DFT found that clearly lower. A lower pose or path, or another reaction altogether, may exist.", "warnings": "The optimiser's points go through the program's interface for dynamics, which can warn of a trajectory's energy whenever the search jumps to an unrelated structure. A real change of electronic state at a given structure shows against its single point, and is then listed as a doubt.", "states": "All of these are r²SCAN+rVV10's, unless a key names another method. An atom's number is its place in the cell, and a bonded neighbour is any atom within about 1.3 times the sum of the covalent radii, which at a saddle can be a mere contact. Energies count from the surface before the step, with any arriving gas far away. A slab's gap and edges are those of the whole thin slab at its k-points, surface states and underside included, so they aren't the material's own. The dipole is the whole cell's, and is positive where its positive end is on top. The room above a site is the mean distance to the inhibitors' nearest heavy atom from points 1.5, 3 and 4.5 Å above it, each counted up to 6 Å. Positions are those of the precursor and the atoms that hold it, with the vacuum along +z.", "rates": "Rates are by transition-state theory, from each named method's energies on r²SCAN+rVV10's structures, with a value for each temperature. The spread is the range of the methods' logarithms. rev-vdW-DF2 and optB88-vdW are close kin, so their agreement shows little. Gases are ideal, with their translation, rigid rotation, symmetry number and spin. Estimated vibrations come from a rule of ours, which turns a gas's rigid motions into soft vibrations and is fitted to calculated ones, so their prefactors are only typical ones. On 919 calculated states, most of them outside that fit, it misses the free energy's thermal part by 12% on average (about 13-fold in a rate at 280 °C), and by far more with bulky ligands, so it's shifted to match a like calculated state where there is one. For a bulky precursor that is bonded or reacting on an insulator's layer, that shift instead comes from fits of ours to how tightly its structure is held, made on about 4,000 calculated states. With each face left out in turn, they miss those states' thermal part by 5% on average (about threefold in a rate at 250 °C). They're less sure in the most crowded states, and at a top that is no saddle. Every site is taken to cover 0.2 nm², to match the calculated one, to ignore its neighbours and to trap each molecule that strikes it while it's empty. Desorption follows from that by detailed balance. “At once” marks a constant over kT/h, about 10¹³ s⁻¹, where this theory fails and no spread is given. A reaction's rate is how fast an unreacted site is converted for good, if that were its only reaction. A product can fall back until its by-product leaves, or until a further step uses it up, which is assumed to take a second. Only the time that a site spends unreacted is counted, so a rate can exceed that step's. The rate includes the wait for a molecule, so it can't exceed the collisions, and methods that all reach that limit may still differ on the barrier. Tunnelling, other conformers and a weakly bound molecule's free gliding are left out, so the spread isn't the whole error. These are single steps on an ideal face, and not rates of growth."}, "known_errors": ["This method's transition states missed our check against measurements: r²SCAN+rVV10 put 18 of 19, mostly of small molecules on silicon and metals, lower against the gas than experiments do, and was off by 0.38 eV on average (76% of their mean size, or 3.7 decades in a rate at 250 °C), and rev-vdW-DF2 by 0.30 eV (59%). A second check judged r²SCAN+rVV10's mean errors by pass marks that we fixed beforehand. Its measurements are mostly of small molecules, and its desorptions mostly of weakly bound ones, near 200 K. The 55 free-energy barriers to desorption from metals were 22% off, mostly too high, which passes, but is no better than guessing one value for all (rev-vdW-DF2 was 30% off, mostly too low, and misses). Without Au and Ag r²SCAN+rVV10's error is 32%, which would miss. The 31 on bare oxides and graphite were 18% off, which passes (rev-vdW-DF2 was 29% off, and misses). The 20 prefactors of desorption were 1.5 decades off, mostly too high, which only just passes, but is no better than guessing one value for all. The 16 free-energy barriers to a first reaction on metals were 26% off, mostly too low, which misses (rev-vdW-DF2 was 26% off, mostly too low, and misses). The 14 free-energy barriers to a layer's decomposition on metals were 51% off, mostly too high, which misses, and is no better than guessing one value for all (rev-vdW-DF2 was 50% off, and misses). The worst was four times too high, in a perfect layer that left its fragments no free site, and 3 more layers gave no value. The 10 chances that a precursor reacts at a collision were 4.2 decades off, too high in 8, which misses, and is no better than guessing one value for all (rev-vdW-DF2 was 4.0 decades off, too high in 8, and misses). About half of those references are our estimates from the dose that saturates a face, whereas the calculation is for its best site. The 12 chances that H₂ or CH₄ reacts at a collision with a metal were 1.6 decades off, too high in 12, which passes (rev-vdW-DF2 was 1.0 decades off, too high in 10, and passes). The 43 full layers' densities were 27% off, which misses. On metals the outcome was right for 42 of 43 molecules that react on heating, and 18 of 27 that leave whole, which misses. Another 5 of its slowest cases hadn't ended. No rate was checked for a precursor of Mo, Ru or Hf, on a native oxide, or for any precursor on a layer.", "The layer is one packing in a small periodic cell, on an ideal slab, and a missing molecule repeats in every cell. A real layer has a range of gaps, and boundaries and dirt, and can spread aside to make room. A co-reactant can also change it, as by hydrolysing a silane's remaining ligands. So these numbers don't say whether a real film grows. No barrier in a layer has been checked against a measurement.", "Forty cases on layers were searched again, from another seed and with twice the effort. In r²SCAN+rVV10, 76 bound states moved by 0.06 eV on average (5% of the binding), and three were lower by 0.2 to 0.9 eV. 126 reactions' tops moved by 0.15 eV (13% of their mean distance from the gas's level): 12 were lower by 0.2 to 1.3 eV, and 14 higher by 0.2 to 1.0. So the fastest rate at 250 °C moved over a hundredfold on 17 of 75 faces. Both searches share their potentials and their rules for sites, and can miss the same path.", "Outside the rates, energies are electronic ones, extrapolated to no smearing, with no zero-point, thermal or entropy terms and no spin–orbit coupling. They hold for this slab and coverage, and the slab's size wasn't varied for this case.", "These are calculated steps on ideal slabs, and no forecast of whether or where a film grows, even where the methods agree. A rule that we built on such steps called 22 of 50 published cases of selective deposition rightly (44%), where always saying “no selectivity” gets 25."], "doubts": ["This is one patch of 1.2 nm² of one glass, whose sites differ from each other and from other patches'."], "on_the_full_layer": {"the_layer_alone": {"room_above_the_roomiest_site_Å": 3.3, "gap_eV": {"r²SCAN+rVV10": 2.52, "HSE06-D3(BJ)": 3.54}, "band_edges_from_the_vacuum_eV": {"r²SCAN+rVV10": {"highest_filled": -4.26, "lowest_empty": -1.74}, "HSE06-D3(BJ)": {"highest_filled": -4.87, "lowest_empty": -1.33}}, "dipole_e_Å": 1.54}, "binding": {"value": {"quantity": "adsorption energy of the whole precursor, which is negative where it binds", "eV": {"r²SCAN+rVV10": -0.55, "HSE06-D3(BJ)": -0.58, "optB88-vdW": -0.72, "rev-vdW-DF2": -0.47, "ωB97M-V": -0.61}, "agreement": "The slab's 5 methods with dispersion agree on the sign, and span 0.25 eV, or 45% of r²SCAN+rVV10's value."}, "held_by": "hydrogen bonding of its O to the face's H", "shortest_distances_Å": {"its O to the face's H": 2.13}, "height_of_its_Ru_above_the_undisturbed_layer's_highest_heavy_atom_Å": 1.8, "bader_charge_of_the_bound_molecule_e": -0.02}, "reactions": [{"sort": "loss of its CO to the gas", "equation": "Ru(tmm)(CO)₃ → Ru(tmm)(CO)₂* + CO"}, {"sort": "addition of the face's O–H to its tmm ligand and its Ru", "equation": "O–H* + Ru(tmm)(CO)₃ → O–Ru(CO)₃(tmm·H)*", "outcome": "DFT converged a saddle.", "doubts": ["Its way in between the inhibitors wasn't followed all the way from the gas, and may have a higher point.", "Some of these results are doubtful; see the notes after them."], "values": [{"quantity": "energy of the saddle, from the layer and the gas apart", "eV": {"r²SCAN+rVV10": 2.5, "HSE06-D3(BJ)": 2.57, "optB88-vdW": 2.05, "rev-vdW-DF2": 2.31, "ωB97M-V": 2.95}, "agreement": "The slab's 5 methods with dispersion agree on the sign, and span 0.90 eV, or 36% of r²SCAN+rVV10's value."}, {"quantity": "barrier, from the bound precursor to the saddle", "eV": {"r²SCAN+rVV10": 3.05, "HSE06-D3(BJ)": 3.15, "optB88-vdW": 2.77, "rev-vdW-DF2": 2.78, "ωB97M-V": 3.57}, "agreement": "The slab's 5 methods with dispersion span 0.80 eV, or 26% of r²SCAN+rVV10's value."}, {"quantity": "that top less the same reaction's on the clean face, each from its own reactants apart, in its own cell and at its own best site, which needn't be the same one", "eV": {"r²SCAN+rVV10": 2.21, "HSE06-D3(BJ)": 2.18, "optB88-vdW": 1.79, "rev-vdW-DF2": 1.78, "ωB97M-V": 2.4}, "agreement": "The slab's 5 methods with dispersion agree on the sign, and span 0.62 eV, or 28% of r²SCAN+rVV10's value."}, {"quantity": "reaction energy with all the products on the surface, from the layer and the gas apart", "eV": {"r²SCAN+rVV10": 1.98, "HSE06-D3(BJ)": 2.01, "optB88-vdW": 1.5, "rev-vdW-DF2": 1.83, "ωB97M-V": 2.21}, "agreement": "The slab's 5 methods with dispersion agree on the sign, and span 0.71 eV, or 36% of r²SCAN+rVV10's value."}], "states": [{"state": "the reaction's top", "energy_eV": 2.5, "lengths_Å": {"H96–C155": 1.36, "Ru154–O72": 2.18, "O72–H96": 1.21, "Ru154–C155": 3.24}, "height_of_its_Ru_above_the_undisturbed_layer's_highest_heavy_atom_Å": 0.8, "other_changes_among_the_surface's_own_bonds": "Hf55–O70, O72–Hf74, Hf74–O94 and Hf78–O80 parted", "bonded_neighbours_Å": {"O72": "H96 1.21, Hf55 1.99, Ru154 2.18", "H96": "O72 1.21, C155 1.36", "Ru154": "C169 1.85, C167 1.92, C165 1.93, C158 2.23, C157 2.26, C156 2.40, O72 2.18", "C155": "H159 1.08, H160 1.08, H96 1.36, C156 1.40"}, "bader_charges_e": {"O72": -1.19, "H96": 0.43, "Ru154": 1.05, "C155": -0.17}, "gap_eV": {"r²SCAN+rVV10": 2.3, "HSE06-D3(BJ)": 3.05}, "dipole_e_Å": 0.91}, {"state": "the products on the surface", "energy_eV": 1.98, "lengths_Å": {"H96–C155": 1.08, "Ru154–O72": 2.06, "O72–H96": 2.2, "Ru154–C155": 3.26}, "height_of_its_Ru_above_the_undisturbed_layer's_highest_heavy_atom_Å": 0.6, "other_changes_among_the_surface's_own_bonds": "Hf55–O70, O72–Hf74, Hf74–O94 and Hf78–O80 parted", "bonded_neighbours_Å": {"O72": "Hf55 1.89, Ru154 2.06", "H96": "C155 1.08", "Ru154": "C169 1.87, C167 1.92, C165 1.92, C158 2.28, C156 2.29, C157 2.30, O72 2.06", "C155": "H96 1.08, H159 1.09, H160 1.09, C156 1.49"}, "bader_charges_e": {"O72": -1.18, "H96": 0.06, "Ru154": 1.11, "C155": 0.05}, "gap_eV": {"r²SCAN+rVV10": 2.56, "HSE06-D3(BJ)": 3.38}, "dipole_e_Å": 1.17}], "notes_on_the_results": {"doubts": ["Its saddle wasn't followed down to the reactants and the products.", "The search drew one of the face's own O atoms 2.9 Å up, and the energies include that. No barrier to that was calculated.", "The search drew one of the face's own O atoms 2.9 Å up in the products, and the energies include that. No barrier to that was calculated."]}}, {"sort": "an attack at a lone pair of the inhibitor's O", "equation": "[C₅H₇O₂]* + Ru(tmm)(CO)₃ → [C₅H₇O₂]Ru(tmm)(CO)₂* + CO", "outcome": "DFT converged a saddle, which in the learned potential leads from the whole precursor to the products. On the way in between the inhibitors, the potential found no hump that lay above both its own top of the reaction and a level 1.1 eV under the gas.", "values": [{"quantity": "energy of the saddle, from the layer and the gas apart", "eV": {"r²SCAN+rVV10": 1.82, "HSE06-D3(BJ)": 1.72, "optB88-vdW": 1.48, "rev-vdW-DF2": 1.87, "ωB97M-V": 1.55}, "agreement": "The slab's 5 methods with dispersion agree on the sign, and span 0.39 eV, or 21% of r²SCAN+rVV10's value."}, {"quantity": "barrier, from the bound precursor to the saddle", "eV": {"r²SCAN+rVV10": 2.36, "HSE06-D3(BJ)": 2.3, "optB88-vdW": 2.2, "rev-vdW-DF2": 2.34, "ωB97M-V": 2.16}, "agreement": "The slab's 5 methods with dispersion span 0.20 eV, or 8% of r²SCAN+rVV10's value."}, {"quantity": "reaction energy with all the products on the surface, from the layer and the gas apart", "eV": {"r²SCAN+rVV10": 1.34, "HSE06-D3(BJ)": 1.36, "optB88-vdW": 1.08, "rev-vdW-DF2": 1.46, "ωB97M-V": 1.1}, "agreement": "The slab's 5 methods with dispersion agree on the sign, and span 0.38 eV, or 28% of r²SCAN+rVV10's value."}, {"quantity": "reaction energy with its last product in the gas, from the layer and the gas apart", "eV": {"r²SCAN+rVV10": 1.42, "HSE06-D3(BJ)": 1.31, "optB88-vdW": 1.16, "rev-vdW-DF2": 1.46, "ωB97M-V": 1.12}, "agreement": "The slab's 5 methods with dispersion agree on the sign, and span 0.34 eV, or 24% of r²SCAN+rVV10's value."}], "states": [{"state": "the reaction's top", "energy_eV": 1.82, "lengths_Å": {"Ru154–O104": 2.77, "Ru154–C165": 2.93}, "height_of_its_Ru_above_the_undisturbed_layer's_highest_heavy_atom_Å": 1.1, "other_changes_among_the_surface's_own_bonds": "Hf55–O104 parted", "bonded_neighbours_Å": {"O104": "C102 1.25", "Ru154": "C169 1.87, C167 1.88, C156 2.07, C158 2.13, C157 2.27, C155 2.29", "C165": "O166 1.13"}, "bader_charges_e": {"O104": -1.23, "Ru154": 0.88, "C165": 1.18}, "gap_eV": {"r²SCAN+rVV10": 2.54, "HSE06-D3(BJ)": 3.6}, "dipole_e_Å": 0.98}, {"state": "the products on the surface", "energy_eV": 1.34, "lengths_Å": {"Ru154–O104": 2.28, "Ru154–C165": 5.45}, "height_of_its_Ru_above_the_undisturbed_layer's_highest_heavy_atom_Å": 0.9, "other_changes_among_the_surface's_own_bonds": "Hf55–O104 parted", "bonded_neighbours_Å": {"O104": "C102 1.28, Ru154 2.28", "Ru154": "C169 1.88, C167 1.88, C156 2.07, C158 2.15, C157 2.24, C155 2.25, O104 2.28", "C165": "O166 1.12, Hf78 2.50"}, "bader_charges_e": {"O104": -1.23, "Ru154": 0.93, "C165": 1.15}, "gap_eV": {"r²SCAN+rVV10": 2.76, "HSE06-D3(BJ)": 3.79}, "dipole_e_Å": 0.73}, {"state": "the surface without what leaves", "energy_eV": 1.42, "lengths_Å": {"Ru154–O104": 2.27}, "height_of_its_Ru_above_the_undisturbed_layer's_highest_heavy_atom_Å": 0.5, "other_changes_among_the_surface's_own_bonds": "Hf55–O104 parted", "bonded_neighbours_Å": {"O104": "C102 1.28, Ru154 2.27", "Ru154": "C167 1.88, C169 1.88, C156 2.07, C158 2.16, C155 2.24, C157 2.26, O104 2.27"}, "bader_charges_e": {"O104": -1.23, "Ru154": 0.93}, "gap_eV": {"r²SCAN+rVV10": 2.74, "HSE06-D3(BJ)": 3.74}, "dipole_e_Å": 0.73}], "positions_Å": {"the reaction's top": "C102 2.58 7.26 20.60; O104 1.75 6.56 19.97; Ru154 0.37 5.04 21.83; C155 2.38 5.04 22.93; C156 1.61 3.85 22.99; C157 1.50 3.08 21.81; C158 0.36 4.02 23.69; H159 2.40 5.70 23.79; H160 3.22 5.10 22.25; H161 0.86 2.20 21.80; H162 2.33 3.08 21.11; H163 -0.33 3.18 23.73; H164 0.33 4.67 24.56; C165 0.64 4.04 19.08; O166 0.59 2.99 18.65; C167 -0.32 6.68 22.44; O168 -0.80 7.61 22.92; C169 -1.34 4.40 21.45; O170 -2.40 3.93 21.49"}}], "rates": {"celsius": [150, 250, 350], "gas_pressure_Pa": 10, "log10_collisions_with_a_site_per_second": [4.2, 4.2, 4.1], "the_whole_molecule": {"vibrations": "estimated", "entropy_of_adsorption_J_per_mol_K_at_250_C_and_1_bar": -184, "desorption": {"log10_rate_constant_per_second": {"r²SCAN+rVV10": [12.4, "at once", "at once"], "rev-vdW-DF2": ["at once", "at once", "at once"], "optB88-vdW": [10.3, 11.7, 12.6], "HSE06-D3(BJ)": [12.0, "at once", "at once"], "ωB97M-V": [11.6, 12.7, "at once"]}}, "log10_share_of_sites_taken_if_it_did_not_react": {"r²SCAN+rVV10": [-8.2, -9.2, -9.9], "rev-vdW-DF2": [-9.1, -10.0, -10.5], "optB88-vdW": [-6.1, -7.5, -8.5], "HSE06-D3(BJ)": [-7.7, -8.9, -9.6], "ωB97M-V": [-7.4, -8.6, -9.4], "spread": [3.0, 2.5, 2.0]}}, "reactions": [{"equation": "Ru(tmm)(CO)₃ → Ru(tmm)(CO)₂* + CO"}, {"equation": "O–H* + Ru(tmm)(CO)₃ → O–Ru(CO)₃(tmm·H)*", "note": "By r²SCAN+rVV10 at 150 °C its product mostly falls back, so its rate rests on the assumed further step, and would be higher if that is quicker.", "vibrations": "estimated", "over_its_transition_state_from_the_bound_molecule": {"log10_prefactor_per_second_at_250_C": 11.9, "log10_rate_constant_per_second": {"r²SCAN+rVV10": [-22.9, -16.3, -11.8], "rev-vdW-DF2": [-19.8, -13.7, -9.6], "optB88-vdW": [-19.6, -13.6, -9.5], "HSE06-D3(BJ)": [-24.2, -17.3, -12.6], "ωB97M-V": [-29.1, -21.3, -16.0], "spread": [9.5, 7.7, 6.5]}}, "log10_rate_per_site_per_second_if_it_were_the_only_reaction": {"r²SCAN+rVV10": [-39.0, -34.3, -31.1], "rev-vdW-DF2": [-37.2, -32.9, -29.9], "optB88-vdW": [-33.3, -29.7, -27.3], "HSE06-D3(BJ)": [-39.4, -34.7, -31.4], "ωB97M-V": [-41.8, -36.6, -33.0], "spread": [8.5, 6.9, 5.7]}}, {"equation": "[C₅H₇O₂]* + Ru(tmm)(CO)₃ → [C₅H₇O₂]Ru(tmm)(CO)₂* + CO, where the inhibitor's group is in square brackets", "vibrations": "estimated", "over_its_transition_state_from_the_bound_molecule": {"log10_prefactor_per_second_at_250_C": 12.9, "arrhenius_activation_energy_eV_at_250_C": {"r²SCAN+rVV10": 2.33, "rev-vdW-DF2": 2.31, "optB88-vdW": 2.17, "HSE06-D3(BJ)": 2.27, "ωB97M-V": 2.13}, "log10_rate_constant_per_second": {"r²SCAN+rVV10": [-14.9, -9.6, -5.9], "rev-vdW-DF2": [-14.5, -9.3, -5.7], "optB88-vdW": [-13.0, -8.0, -4.7], "HSE06-D3(BJ)": [-14.1, -8.9, -5.4], "ωB97M-V": [-12.5, -7.6, -4.3], "spread": [2.4, 2.0, 1.6]}}, "log10_reverse_rate_constant_per_second": {"r²SCAN+rVV10": [7.5, 8.5, 9.2], "rev-vdW-DF2": [8.3, 9.2, 9.8], "optB88-vdW": [8.4, 9.2, 9.8], "HSE06-D3(BJ)": [8.9, 9.6, 10.2], "ωB97M-V": [7.9, 8.8, 9.5], "spread": [1.4, 1.1, 1.0]}, "desorption_of_its_by_product": "at once", "log10_chance_that_a_colliding_molecule_reacts_before_it_leaves": {"r²SCAN+rVV10": [-27.2, -23.0, -20.0], "rev-vdW-DF2": [-27.9, -23.4, -20.4], "optB88-vdW": [-23.2, -19.7, -17.3], "HSE06-D3(BJ)": [-26.1, -22.0, -19.2], "ωB97M-V": [-24.0, -20.4, -17.8], "spread": [4.7, 3.7, 3.1]}, "log10_rate_per_site_per_second_if_it_were_the_only_reaction": {"r²SCAN+rVV10": [-23.0, -18.8, -15.9], "rev-vdW-DF2": [-23.6, -19.3, -16.3], "optB88-vdW": [-19.0, -15.5, -13.1], "HSE06-D3(BJ)": [-21.8, -17.8, -15.0], "ωB97M-V": [-19.8, -16.2, -13.7], "spread": [4.6, 3.8, 3.2]}}]}}, "on_the_layer_with_one_molecule_missing": {"the_layer_alone": {"room_above_the_roomiest_site_Å": 3.4, "gap_eV": {"r²SCAN+rVV10": 2.68, "HSE06-D3(BJ)": 3.71}, "band_edges_from_the_vacuum_eV": {"r²SCAN+rVV10": {"highest_filled": -4.54, "lowest_empty": -1.86}, "HSE06-D3(BJ)": {"highest_filled": -5.17, "lowest_empty": -1.46}}, "dipole_e_Å": 1.35}, "binding": {"value": {"quantity": "adsorption energy of the whole precursor, which is negative where it binds", "eV": {"r²SCAN+rVV10": -0.52, "HSE06-D3(BJ)": -0.56, "optB88-vdW": -0.66, "rev-vdW-DF2": -0.42, "ωB97M-V": -0.58}, "agreement": "The slab's 5 methods with dispersion agree on the sign, and span 0.24 eV, or 46% of r²SCAN+rVV10's value."}, "held_by": "no bond or hydrogen bond, going by distances", "shortest_distances_Å": {"its O to the face's H": 2.3}, "height_of_its_Ru_above_the_undisturbed_layer's_highest_heavy_atom_Å": 1.5, "bader_charge_of_the_bound_molecule_e": -0.02}, "reactions": [{"sort": "loss of its CO to the gas", "equation": "Ru(tmm)(CO)₃ → Ru(tmm)(CO)₂* + CO"}, {"sort": "addition of the face's O–H to its tmm ligand and its Ru", "equation": "O–H* + Ru(tmm)(CO)₃ → O–Ru(CO)₃(tmm·H)*"}, {"sort": "an attack at a lone pair of the inhibitor's O", "equation": "[C₅H₇O₂]* + Ru(tmm)(CO)₃ → [C₅H₇O₂]Ru(tmm)(CO)₂* + CO", "outcome": "DFT converged a saddle. On the way in between the inhibitors, the potential found no hump that lay above both its own top of the reaction and a level 1.1 eV under the gas.", "doubts": ["Some of these results are doubtful; see the notes after them."], "values": [{"quantity": "energy of the saddle, from the layer and the gas apart", "eV": {"r²SCAN+rVV10": 1.64, "HSE06-D3(BJ)": 1.69, "optB88-vdW": 1.41, "rev-vdW-DF2": 1.88, "ωB97M-V": 1.48}, "agreement": "The slab's 5 methods with dispersion agree on the sign, and span 0.47 eV, or 29% of r²SCAN+rVV10's value."}, {"quantity": "barrier, from the bound precursor to the saddle", "eV": {"r²SCAN+rVV10": 2.16, "HSE06-D3(BJ)": 2.25, "optB88-vdW": 2.07, "rev-vdW-DF2": 2.3, "ωB97M-V": 2.06}, "agreement": "The slab's 5 methods with dispersion span 0.24 eV, or 11% of r²SCAN+rVV10's value."}, {"quantity": "reaction energy with all the products on the surface, from the layer and the gas apart", "eV": {"r²SCAN+rVV10": 0.83, "HSE06-D3(BJ)": 0.8, "optB88-vdW": 0.63, "rev-vdW-DF2": 1.08, "ωB97M-V": 0.63}, "agreement": "The slab's 5 methods with dispersion agree on the sign, and span 0.45 eV, or 54% of r²SCAN+rVV10's value."}, {"quantity": "reaction energy with its last product in the gas, from the layer and the gas apart", "eV": {"r²SCAN+rVV10": 0.98, "HSE06-D3(BJ)": 0.96, "optB88-vdW": 0.83, "rev-vdW-DF2": 1.22, "ωB97M-V": 0.78}, "agreement": "The slab's 5 methods with dispersion agree on the sign, and span 0.44 eV, or 45% of r²SCAN+rVV10's value."}], "states": [{"state": "the reaction's top", "energy_eV": 1.64, "lengths_Å": {"Ru142–O120": 2.65, "Ru142–C153": 2.71}, "height_of_its_Ru_above_the_undisturbed_layer's_highest_heavy_atom_Å": -1.0, "other_changes_among_the_surface's_own_bonds": "Hf71–O120 parted", "bonded_neighbours_Å": {"O120": "C118 1.26", "Ru142": "C157 1.85, C155 1.87, C144 2.10, C146 2.14, C145 2.26, C143 2.37", "C153": "O154 1.14"}, "bader_charges_e": {"O120": -1.17, "Ru142": 0.92, "C153": 1.17}, "gap_eV": {"r²SCAN+rVV10": 2.62, "HSE06-D3(BJ)": 3.52}, "dipole_e_Å": 0.99}, {"state": "the products on the surface", "energy_eV": 0.83, "lengths_Å": {"Ru142–O120": 2.14, "Ru142–C153": 5.42}, "height_of_its_Ru_above_the_undisturbed_layer's_highest_heavy_atom_Å": -1.6, "other_changes_among_the_surface's_own_bonds": "Hf71–O120 parted", "bonded_neighbours_Å": {"O120": "C118 1.27, Ru142 2.14", "Ru142": "C155 1.83, C157 1.86, C144 2.08, C146 2.17, C143 2.25, C145 2.26, O120 2.14", "C153": "O154 1.13"}, "bader_charges_e": {"O120": -1.19, "Ru142": 1.0, "C153": 1.2}, "gap_eV": {"r²SCAN+rVV10": 2.87, "HSE06-D3(BJ)": 3.71}, "dipole_e_Å": 1.02}, {"state": "the surface without what leaves", "energy_eV": 0.98, "lengths_Å": {"Ru142–O120": 2.14}, "height_of_its_Ru_above_the_undisturbed_layer's_highest_heavy_atom_Å": -1.6, "other_changes_among_the_surface's_own_bonds": "Hf71–O120 parted", "bonded_neighbours_Å": {"O120": "C118 1.26, Ru142 2.14", "Ru142": "C155 1.83, C157 1.86, C144 2.08, C146 2.17, C143 2.25, C145 2.27, O120 2.14"}, "bader_charges_e": {"O120": -1.19, "Ru142": 1.0}, "gap_eV": {"r²SCAN+rVV10": 2.83, "HSE06-D3(BJ)": 3.68}, "dipole_e_Å": 1.03}], "positions_Å": {"the reaction's top": "Hf73 7.84 0.22 15.19; C118 9.97 5.93 18.85; O120 9.29 4.95 18.45; Ru142 9.33 2.65 19.78; C143 8.03 2.31 21.73; C144 9.42 2.13 21.80; C145 10.26 3.28 21.73; C146 9.91 1.02 21.02; H147 7.39 1.44 21.65; H148 7.58 3.21 22.14; H149 11.33 3.13 21.77; H150 9.89 4.22 22.12; H151 10.98 0.82 21.01; H152 9.28 0.14 20.94; C153 7.39 4.55 19.87; O154 7.27 5.43 20.58; C155 8.49 1.83 18.32; O156 8.21 1.37 17.30; C157 10.80 2.73 18.66; O158 11.67 2.68 17.90"}, "notes_on_the_results": {"doubts": ["Its saddle wasn't followed down to the reactants and the products."]}}], "rates": {"celsius": [150, 250, 350], "gas_pressure_Pa": 10, "log10_collisions_with_a_site_per_second": [4.2, 4.2, 4.1], "the_whole_molecule": {"vibrations": "estimated", "entropy_of_adsorption_J_per_mol_K_at_250_C_and_1_bar": -184, "desorption": {"log10_rate_constant_per_second": {"r²SCAN+rVV10": [12.7, "at once", "at once"], "rev-vdW-DF2": ["at once", "at once", "at once"], "optB88-vdW": [11.0, 12.3, 13.1], "HSE06-D3(BJ)": [12.2, "at once", "at once"], "ωB97M-V": [12.0, "at once", "at once"]}}, "log10_share_of_sites_taken_if_it_did_not_react": {"r²SCAN+rVV10": [-8.5, -9.5, -10.1], "rev-vdW-DF2": [-9.6, -10.4, -10.9], "optB88-vdW": [-6.8, -8.1, -9.0], "HSE06-D3(BJ)": [-8.0, -9.1, -9.8], "ωB97M-V": [-7.8, -8.9, -9.7], "spread": [2.8, 2.3, 1.9]}}, "reactions": [{"equation": "Ru(tmm)(CO)₃ → Ru(tmm)(CO)₂* + CO"}, {"equation": "O–H* + Ru(tmm)(CO)₃ → O–Ru(CO)₃(tmm·H)*"}, {"equation": "[C₅H₇O₂]* + Ru(tmm)(CO)₃ → [C₅H₇O₂]Ru(tmm)(CO)₂* + CO, where the inhibitor's group is in square brackets", "vibrations": "estimated", "over_its_transition_state_from_the_bound_molecule": {"log10_prefactor_per_second_at_250_C": 12.4, "arrhenius_activation_energy_eV_at_250_C": {"r²SCAN+rVV10": 2.13, "rev-vdW-DF2": 2.28, "optB88-vdW": 2.05, "HSE06-D3(BJ)": 2.22, "ωB97M-V": 2.03}, "log10_rate_constant_per_second": {"r²SCAN+rVV10": [-12.9, -8.1, -4.8], "rev-vdW-DF2": [-14.7, -9.5, -6.0], "optB88-vdW": [-11.9, -7.3, -4.1], "HSE06-D3(BJ)": [-14.0, -9.0, -5.5], "ωB97M-V": [-11.8, -7.1, -4.0], "spread": [2.9, 2.4, 2.0]}}, "log10_reverse_rate_constant_per_second": {"r²SCAN+rVV10": [2.8, 4.6, 5.9], "rev-vdW-DF2": [2.9, 4.7, 5.9], "optB88-vdW": [3.1, 4.9, 6.1], "HSE06-D3(BJ)": [1.9, 3.8, 5.2], "ωB97M-V": [2.2, 4.2, 5.5], "spread": [1.2, 1.1, 0.9]}, "desorption_of_its_by_product": "at once", "log10_chance_that_a_colliding_molecule_reacts_before_it_leaves": {"r²SCAN+rVV10": [-25.7, -21.8, -19.1], "rev-vdW-DF2": [-28.6, -24.1, -21.0], "optB88-vdW": [-22.9, -19.6, -17.2], "HSE06-D3(BJ)": [-26.2, -22.2, -19.4], "ωB97M-V": [-23.8, -20.3, -17.8], "spread": [5.7, 4.5, 3.8]}, "log10_rate_per_site_per_second_if_it_were_the_only_reaction": {"r²SCAN+rVV10": [-21.4, -17.6, -14.9], "rev-vdW-DF2": [-24.3, -19.9, -16.9], "optB88-vdW": [-18.7, -15.4, -13.1], "HSE06-D3(BJ)": [-22.0, -18.0, -15.3], "ωB97M-V": [-19.6, -16.1, -13.7], "spread": [5.6, 4.5, 3.8]}}]}}, "run_times": ["annealing of the layer with the learned potential PET-MAD and D3(BJ), 2 runs (141 to 153 atoms): 631 to 710 s each on 16 vCPUs (AMD EPYC).", "search for the precursor's poses on the layer with the learned potential PET-MAD and D3(BJ), 2 runs (158 to 170 atoms): 1,170 to 1,193 s each on 16 vCPUs (AMD EPYC).", "search for the precursor's reaction in the layer with the learned potential PET-MAD and D3(BJ), 7 runs (158 to 170 atoms): 1,411 to 3,908 s each on 16 vCPUs (AMD EPYC, Intel Xeon).", "r²SCAN+rVV10 relaxation of a molecule in the DFT code, with the learned potential PET-MAD choosing the steps, 2 runs (2 to 17 atoms): 14 to 42 s each on 8 vCPUs (AMD EPYC).", "r²SCAN+rVV10 single point of a molecule in the DFT code, with a search for lower electronic states, 2 runs (2 to 17 atoms): 18 to 45 s each on 8 vCPUs (AMD EPYC).", "r²SCAN+rVV10 relaxation, with the learned potential PET-MAD choosing the steps, 19 runs (141 to 170 atoms): 39 to 371 s each on 16 vCPUs (AMD EPYC, Intel Xeon).", "anneals by molecular dynamics, and relaxations with a learned potential, and not DFT, 9 runs (158 to 170 atoms): 122 to 200 s each on one shared H100.", "r²SCAN+rVV10 single point, with a search for lower electronic states, 18 runs (141 to 170 atoms): 183 to 615 s each on 16 vCPUs (AMD EPYC, Intel Xeon).", "r²SCAN+rVV10 held relaxation, with the learned potential PET-MAD choosing the steps (170 atoms): 95 s on 16 vCPUs (AMD EPYC).", "r²SCAN+rVV10 search for a saddle in the DFT code, with the learned potential PET-MAD choosing the steps, 7 runs (158 to 170 atoms): 182 to 643 s each on 16 vCPUs (AMD EPYC).", "rev-vdW-DF2 single point, with a search for lower electronic states, 2 runs (141 to 153 atoms): 91 to 110 s each on 16 vCPUs (AMD EPYC).", "optB88-vdW single point, with a search for lower electronic states, 2 runs (141 to 153 atoms): 88 to 93 s each on 16 vCPUs (AMD EPYC).", "HSE06-D3(BJ) single point, with a search for lower electronic states, 2 runs (141 to 153 atoms): 24 to 25 s each on one H200.", "ωB97M-V single point, with a search for lower electronic states, 2 runs (141 to 153 atoms): 46 to 52 s each on one H200.", "rev-vdW-DF2 single point of a molecule in the DFT code, with a search for lower electronic states, 2 runs (2 to 17 atoms): 12 to 36 s each on 8 vCPUs (AMD EPYC).", "optB88-vdW single point of a molecule in the DFT code, with a search for lower electronic states, 2 runs (2 to 17 atoms): 10 to 38 s each on 8 vCPUs (AMD EPYC).", "HSE06-D3(BJ) single point of a molecule in the DFT code, with a search for lower electronic states (17 atoms): 16 s on one H200.", "ωB97M-V single point of a molecule in the DFT code, with a search for lower electronic states (17 atoms): 24 s on one H200.", "HSE06-D3(BJ) single point of a molecule in the DFT code, with a search for lower electronic states (2 atoms): 11 s on 8 vCPUs (AMD EPYC).", "ωB97M-V single point of a molecule in the DFT code, with a search for lower electronic states (2 atoms): 28 s on 8 vCPUs (AMD EPYC).", "rev-vdW-DF2 single points on 7 structures in the DFT code, with a search for lower electronic states (170 atoms): 1,353 s on 16 vCPUs (Intel Xeon).", "optB88-vdW single points on 7 structures in the DFT code, with a search for lower electronic states (170 atoms): 1,352 s on 16 vCPUs (Intel Xeon).", "HSE06-D3(BJ) single points on 7 structures in the DFT code, with a search for lower electronic states (170 atoms): 175 s on one H100.", "ωB97M-V single points on 7 structures in the DFT code, with a search for lower electronic states (170 atoms): 407 s on one H100.", "rev-vdW-DF2 single points on 9 structures in the DFT code, with a search for lower electronic states (158 atoms): 872 s on 16 vCPUs (AMD EPYC).", "optB88-vdW single points on 9 structures in the DFT code, with a search for lower electronic states (158 atoms): 785 s on 16 vCPUs (AMD EPYC).", "HSE06-D3(BJ) single points on 9 structures in the DFT code, with a search for lower electronic states (158 atoms): 192 s on one H200.", "ωB97M-V single points on 9 structures in the DFT code, with a search for lower electronic states (158 atoms): 532 s on one H200."]}